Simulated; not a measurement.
{"formula": "Mg14FeCrO16", "space_group": "Pmmm", "property": "effective masses", "method": {"name": "r²SCAN+U without spin–orbit coupling or phonons, as the bare bands' conductivity masses, averaged over each edge's carriers at 300 K", "program": "The DFT code and BoltzTraP2 26.3.1"}, "notes": ["A carrier's mass is the harmonic mean over directions.", "The distance to the next band is the least at one k-point, among the states within 0.1 eV of the edge.", "The moments are held in their order, which a real crystal may have lost at 300 K. Another order, even of nearly the same energy, can halve or double a heavy mass.", "Values are capped at 50 mₑ. A heavier mass is only rough, and the interpolation's noise can make it far too light.", "The calculated cell is nearly 32 copies of a smaller one. That folds the bands, so the next band can be the same one, brought from another wavevector.", "These masses can depend strongly on the U, and with the same U two codes differed by a quarter in one of our tests. Real carriers in such a crystal may hop as small polarons, which are left out.", "The remaining notes are on the crystal's structure and ground state.", "In our tests on oxides, the gap in r²SCAN with a U missed measured ones by 0.5 eV on average, and was about as often too wide as too narrow.", "r²SCAN+U can choose the wrong magnetic order, or give one to a crystal that really has none.", "With a U, an order of the d orbitals can distort a crystal far more than it really does."], "caution": "Some of these results are doubtful; see the notes after them.", "values": {"electron_mass_mₑ": 3.5, "electron_masses_by_direction_mₑ": {"along a": 1.2, "along b": 39, "along c": 39}, "electron_density_of_states_mass_mₑ": 5.0, "effective_density_of_conduction_states_at_300_K_per_cm3": 2.8e+20, "distance_to_the_next_conduction_band_of_its_spin_eV": 0.12, "hole_mass_mₑ": 9.6, "hole_masses_by_direction_mₑ": {"along a": 4.7, "along c": 9.9, "along b": "over 50"}, "hole_density_of_states_mass_mₑ": 7.9, "effective_density_of_valence_states_at_300_K_per_cm3": 5.6e+20, "distance_to_the_next_valence_band_of_its_spin_eV": 1.51}, "structure": {"cell": {"a": 4.223, "b": 8.365, "c": 8.571}, "sites": [["Mg", "1a", 0, 0, 0], ["Mg", "1g", 0, 0.5, 0.5], ["Mg", "2o", 0.5, 0.2493, 0], ["Mg", "2p", 0.5, 0.2499, 0.5], ["Mg", "2s", 0.5, 0, 0.2505], ["Mg", "2t", 0.5, 0.5, 0.254], ["Mg", "4u", 0, 0.2507, 0.2508], ["Fe", "1c", 0, 0, 0.5], ["Cr", "1e", 0, 0.5, 0], ["O", "1b", 0.5, 0, 0], ["O", "1d", 0.5, 0, 0.5], ["O", "1f", 0.5, 0.5, 0], ["O", "1h", 0.5, 0.5, 0.5], ["O", "2m", 0, 0.2526, 0], ["O", "2n", 0, 0.2481, 0.5], ["O", "2q", 0, 0, 0.241], ["O", "2r", 0, 0.5, 0.2651], ["O", "4v", 0.5, 0.2501, 0.2498]], "relaxed_in": "r²SCAN+U (U = 2.5 eV on Fe and 1 eV on Cr)", "starting_structure": "a calculated one from the Materials Project"}, "ground_state": {"method": "r²SCAN+U", "program": "dft", "energy_above_hull_meV_per_atom": 59, "magnetic_order": "antiferromagnetic"}, "notes_on_the_results": {"notes": ["Holes: 4.73 mₑ along a, 9.93 along c and 1300 along b, with a harmonic mean of 9.58. Their density-of-states mass, with all bands and valleys, is 7.88 mₑ. At the edge's own wavevector, the next band of its spin lies 1.64 eV lower. Among the states within 0.1 eV of the edge, that vertical distance falls to about 1.51 eV.", "The gap of these bands, 1.52 eV, is well under HSE06's, 2.74, but HSE06 can overstate the gaps of such compounds, so either may be the nearer.", "The remaining notes are on the crystal's structure and ground state.", "The crystal's relaxation began in space group P4/mmm with 32 atoms in the primitive cell, and didn't keep that symmetry.", "The lowest calculated mixture of competing phases rests on the fitted energy of Fe, with which that metal's compounds are usually off by 0.1 eV for each of its atoms, and seldom by over 0.3. Alloys and other metal-rich compounds of Fe are left out in r²SCAN+U, and one of them might lower the mixture."], "on_the_method": {"known_error": "We have no test on magnets or on bands as narrow as its electrons' and holes', whose masses depend strongly on the functional and the U, and whose real carriers often hop as small polarons."}}, "run_times": {"this_property": ["r²SCAN+U single point with band energies, 5 runs (64 atoms, 60 k-points, spin-polarised): from 77 s (bands at 33 k-points) to 9.7 min (bands at 320 k-points) on 16 vCPUs (Intel Xeon), summing to 33 min.", "BoltzTraP2, band interpolation and Boltzmann transport (64 atoms, 10 bands, 481 irreducible k-points): 4 s on 4 vCPUs (Intel Xeon).", "Together these used 8.9 vCPU-hours."]}}